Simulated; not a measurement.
{"material": "amorphous Fe₇₅.₈Si₁₃B₉Nb₂Ag₀.₂", "nominal_atomic_percent": {"Ag": 0.2, "B": 9.0, "Fe": 75.8, "Nb": 2.0, "Si": 13.0}, "how_its_cells_were_made": "The learned potential PET-OMat-S 1.0 cooled 4 melts of about 101 atoms (starting temperature 2400 to 2700 K) at 66 to 74 K/ps, with its pressure corrected to DFT's, to 45% of their starting temperature, and then to 300 K in a few ps. VASP, in r²SCAN at one k-point, with collinear spin from a ferromagnetic start, then relaxed each glass's atoms and volume at 0 K. So fast a quench leaves more disorder than a real glass has, and the composition may really crystallise or unmix.", "cell": "Number 4 of 4. One cell's values scatter about the glass's.", "atoms_in_the_cell": {"B": 10, "Fe": 77, "Nb": 2, "Si": 13}, "structure": {"method": "A learned potential's quench, relaxed in r²SCAN by VASP.", "cubic_cell_side_angstrom": 10.503, "positions_angstrom": {"B": [[4.98, 0.26, 10.0], [3.54, 7.42, 3.68], [1.1, 0.79, 5.62], [0.35, 3.17, 4.11], [1.08, 5.16, 8.6], [10.01, 3.49, 10.5], [2.35, 4.38, 1.5], [9.98, 1.19, 8.58], [6.6, 1.13, 7.34], [3.18, 2.12, 3.59]], "Fe": [[9.47, 1.22, 4.78], [10.38, 5.07, 4.72], [3.27, 10.23, 8.53], [8.47, 2.08, 10.09], [1.79, 6.35, 3.96], [0.69, 1.63, 10.21], [8.29, 4.22, 5.89], [5.59, 4.67, 8.56], [7.05, 10.44, 0.17], [4.27, 1.75, 7.32], [6.0, 5.58, 5.98], [2.7, 8.21, 1.83], [0.52, 9.72, 8.92], [0.02, 2.9, 6.17], [6.98, 2.47, 2.11], [6.34, 5.61, 1.89], [5.68, 10.07, 8.14], [0.5, 5.59, 1.88], [0.34, 3.17, 1.95], [5.26, 7.05, 7.86], [2.15, 3.94, 3.46], [9.12, 8.3, 7.34], [4.91, 1.82, 0.83], [4.08, 4.38, 6.76], [9.02, 8.05, 9.8], [8.37, 5.45, 3.37], [6.43, 4.18, 4.01], [3.95, 4.06, 0.02], [9.92, 5.6, 9.96], [10.31, 3.35, 8.46], [1.55, 1.24, 7.63], [2.25, 3.42, 8.0], [7.98, 4.07, 8.74], [1.0, 10.22, 1.45], [4.62, 2.89, 4.95], [4.76, 6.34, 10.41], [1.16, 1.39, 3.62], [8.5, 4.2, 1.14], [3.06, 0.06, 0.38], [7.26, 6.04, 10.01], [3.01, 7.86, 8.01], [10.09, 7.41, 3.36], [0.34, 7.85, 0.8], [6.9, 8.11, 0.78], [10.03, 0.13, 6.8], [6.48, 8.26, 5.81], [1.51, 3.92, 10.25], [6.06, 1.97, 9.13], [2.53, 2.24, 1.48], [3.65, 7.05, 5.84], [2.28, 2.85, 5.59], [9.89, 5.55, 7.26], [4.75, 9.14, 4.01], [5.17, 10.03, 1.65], [3.52, 5.9, 2.15], [1.47, 9.3, 6.76], [9.22, 1.26, 1.88], [1.72, 5.26, 6.41], [4.47, 3.69, 2.47], [4.19, 9.31, 6.39], [8.85, 9.04, 1.77], [3.19, 0.67, 5.18], [7.66, 6.32, 7.67], [5.61, 0.53, 5.61], [5.15, 1.3, 3.3], [2.11, 6.21, 0.06], [8.19, 10.46, 8.51], [8.93, 3.12, 3.43], [6.3, 3.13, 6.76], [8.44, 2.08, 7.32], [7.41, 7.73, 3.27], [5.5, 6.62, 3.98], [3.15, 5.58, 8.51], [3.12, 0.21, 2.7], [4.77, 8.7, 10.03], [9.25, 8.89, 5.04], [0.73, 7.25, 8.52]], "Nb": [[1.88, 9.01, 4.3], [7.33, 10.32, 3.42]], "Si": [[0.46, 7.3, 5.83], [9.5, 10.37, 0.01], [6.37, 3.8, 0.18], [3.13, 1.98, 9.58], [7.79, 10.33, 6.13], [10.16, 10.04, 3.32], [3.82, 5.09, 4.52], [2.24, 8.57, 10.06], [8.73, 6.65, 1.37], [8.39, 6.66, 5.4], [6.96, 8.31, 8.88], [7.18, 2.13, 4.76], [5.03, 7.71, 2.01]]}}, "density": {"method": "The volume that VASP's r²SCAN gave after the learned potential's quench.", "known_error": "Against 31 measured amorphous metals it was 3% high on average, and its root-mean-square error in a change was 9%.", "g_per_cm3": 7.11}}